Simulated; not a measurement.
{"formula": "InN", "space_group": "P6_3mc", "property": "the optical frequencies, with the atoms that move in each", "method": {"name": "lattice dynamics at Γ, starting from the crystal as relaxed in rVV10", "program": "VASP 6.6.1", "run_in": "rVV10", "as_run": ["VASP calculated the vibrations at Γ from displacements in rVV10, for the relaxed crystal."], "in_general": "The harmonic frequencies at the zone centre of the primitive cell are calculated in the ground state's own method and magnetic order, for a metal or an insulator. They leave out the longitudinal shift, anharmonicity and the rest of the zone, so they can't show that a crystal is stable. Against 15 or more crystals' measurements, r²SCAN's and HSE06's highest frequency was typically 2 or 3% off, more if soft. Our DFT code gives the force constants, or VASP the forces on displaced atoms, from which our own scripts take them. The scripts impose the crystal's symmetry and the acoustic sum rule, and find the modes."}, "notes": ["VASP calculated the vibrations at Γ from displacements in rVV10, for the relaxed crystal."], "structure": {"cell": {"a": 3.597, "c": 5.828}, "sites": [["In", "2b", "1/3", "2/3", 0], ["N", "2b", "1/3", "2/3", 0.3781]], "relaxed_in": "rVV10", "starting_structure": "a measured one from the Crystallography Open Database"}, "values": {"lowest_optical_vibration_at_Γ_in_cm⁻¹": 82, "highest_vibration_at_Γ_without_the_longitudinal_shift_in_cm⁻¹": 532}, "notes_on_the_results": {"notes": ["Optical vibrations at Γ in cm⁻¹, each with the element that has the largest share of its kinetic energy: 82 (×2, 92% In), 213 (100% In), 418 (89% N), 441 (×2, 89% N), 452 (×2, 92% N), 532 (100% N).", "Each element's frequency in cm⁻¹, if one of its atoms moved in every primitive cell, all in step, with the other atoms held, as a root mean square over sites and directions: In 160 and N 440. That leaves out the forces between an atom and its own copies, the nearest 3.6 Å away, so an atom that moved alone could be far faster. The root mean square of all the frequencies at Γ, with the three acoustic ones as zero, is 331 cm⁻¹."]}, "run_times": {"this_calculation": ["VASP, rVV10 forces in one displaced cell for Γ phonons, 4 runs (4 atoms, 3,564 k-points): 4.0 to 8.1 min each on 16 vCPUs, summing to 20 min."]}}